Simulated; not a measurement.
{"formula": "KGdNiO3", "space_group": "Cmcm", "property": "effective masses", "method": {"name": "r²SCAN+U without spin–orbit coupling or phonons, as the bare bands' conductivity masses, averaged over each edge's carriers at 300 K", "program": "The DFT code and BoltzTraP2 26.3.1"}, "notes": ["A carrier's mass is the harmonic mean over directions.", "The distance to the next band is the least at one k-point, among the states within 0.1 eV of the edge.", "The masses are averaged over magnetic domains.", "Spin–orbit coupling on its heavy atoms can change the masses markedly.", "The moments are held in their order, which a real crystal may have lost at 300 K. Another order, even of nearly the same energy, can halve or double a heavy mass.", "Values are capped at 50 mₑ. A heavier mass is only rough, and the interpolation's noise can make it far too light.", "These masses can depend strongly on the U, and with the same U two codes differed by a quarter in one of our tests. Real carriers in such a crystal may hop as small polarons, which are left out.", "The remaining notes are on the crystal's structure and ground state.", "In our tests on oxides, the gap in r²SCAN with a U missed measured ones by 0.5 eV on average, and was about as often too wide as too narrow.", "r²SCAN+U can choose the wrong magnetic order, or give one to a crystal that really has none."], "caution": "Some of these results are doubtful; see the notes after them.", "values": {"electron_mass_mₑ": 7.3, "electron_masses_by_direction_mₑ": {"along a": 3.1, "along c": 16, "along b": 39}, "electron_density_of_states_mass_mₑ": 9.0, "effective_density_of_conduction_states_at_300_K_per_cm3": 6.8e+20, "distance_to_the_next_conduction_band_of_its_spin_eV": 0.0, "hole_mass_mₑ": 4.9, "hole_masses_by_direction_mₑ": {"along c": 1.7, "along a": 30, "along b": "over 50"}, "hole_density_of_states_mass_mₑ": 10, "effective_density_of_valence_states_at_300_K_per_cm3": 8.5e+20, "distance_to_the_next_valence_band_of_its_spin_eV": 0.05}, "structure": {"cell": {"a": 3.515, "b": 12.112, "c": 9.333}, "sites": [["K", "4c", 0, 0.281, 0.25], ["Gd", "4a", 0, 0, 0], ["Ni", "4c", 0, 0.5551, 0.25], ["O", "4c", 0, 0.9649, 0.25], ["O", "8f", 0, 0.3865, 0.5603]], "relaxed_in": "r²SCAN+U (U = 2.4 eV on Ni)", "starting_structure": "a calculated one from the Open Quantum Materials Database"}, "ground_state": {"method": "r²SCAN+U", "program": "dft", "energy_above_hull_meV_per_atom": 192, "magnetic_order": "antiferromagnetic"}, "notes_on_the_results": {"notes": ["Holes: 1.73 mₑ along c, 29.5 along a and 190 along b, with a harmonic mean of 4.87. Their density-of-states mass, with all bands and valleys, is 10.5 mₑ. At the edge's own wavevector, the next band of its spin lies 0.17 eV lower. Among the states within 0.1 eV of the edge, that vertical distance falls to about 0.05 eV.", "HSE06 puts a band edge in another valley, so the masses may differ from these.", "The magnetic cell is twice as large as the crystal's primitive cell. That folds the bands, so the next band can be the same one, brought from another wavevector.", "The remaining notes are on the crystal's structure and ground state.", "In rougher runs, whose k-points may differ, another magnetic order lies only 0.3 meV per Gd or Ni atom above the one that is given, and has a gap in r²SCAN+U that is about 0.6 eV narrower."], "on_the_method": {"known_error": "We have no test on magnets or on bands as narrow as its electrons' and holes', whose masses depend strongly on the functional and the U, and whose real carriers often hop as small polarons."}}, "run_times": {"this_property": ["r²SCAN+U single point with band energies, 5 runs (24 atoms, 96 k-points, spin-polarised): from 37 s (bands at 50 k-points) to 2.1 min (bands at 320 k-points) on 16 vCPUs (AMD EPYC), summing to 7.7 min.", "BoltzTraP2, band interpolation and Boltzmann transport (24 atoms, 20 bands, 560 irreducible k-points): 8 s on 4 vCPUs (AMD EPYC).", "Together these used 2.1 vCPU-hours."]}}